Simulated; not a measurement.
{"formula": "Ti2Pd3Au3", "space_group": "R32", "property": "Bader charges", "method": {"name": "r²SCAN, with Bader's analysis of the density", "program": "our DFT code", "known_error": "In our tests on over 100 crystals, our DFT code's and VASP's mean charges of an element differed by 0.01 e in the median, and by about 0.3 e at most, in perchlorates, where our DFT code's match a calculation with all the electrons."}, "notes": ["A Bader charge is not an oxidation state: in a salt it's usually smaller, and in an alloy it also counts how the atoms share the space.", "Our own script averages the atoms' charges, and gives any maximum of the density on a bond between two like atoms of a non-metal or metalloid to those atoms.", "Electrons between the atoms, as in an electride, count as an atom's unless the density has a maximum there.", "The values leave out spin–orbit coupling."], "structure": {"cell": {"a": 7.158, "c": 8.751}, "sites": [["Ti", "6c", 0, 0, 0.2475], ["Pd", "9d", 0.2488, 0, 0], ["Au", "9e", 0.7464, 0, 0.5]], "relaxed_in": "r²SCAN", "starting_structure": "a calculated one from the Alexandria database"}, "values": {"mean_charges_e": {"Ti": 1.59, "Pd": -0.43, "Au": -0.63}, "mean_basin_volumes_Å3": {"Ti": 10.0, "Pd": 17.1, "Au": 19.4}}, "ground_state": {"method": "r²SCAN", "program": "our DFT code", "energy_above_hull_meV_per_atom": 71, "magnetic_order": "none"}, "run_times": {"this_property": ["Our DFT code, r²SCAN single point with Bader charges (8 atoms, 686 k-points): 40 s on 4 vCPUs (AMD EPYC)."]}}